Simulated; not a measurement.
{"formula": "LuZrF7", "space_group": "P2_1", "property": "band gap", "method": {"name": "HSE06, without phonons or spin–orbit coupling, but for the values that name the coupling", "program": "dft"}, "notes": ["The change that spin–orbit coupling makes to the gap is from HSE06 made self-consistent with it.", "Coordinates of k are in the reciprocal axes of the conventional cell.", "The remaining notes are on the crystal's structure and ground state.", "r²SCAN puts Lu's filled 4f levels above fluorine's 2p band, so a fluoride's gap can be too narrow in r²SCAN. In our tests two Lu fluorides' gaps lay 1.2 to 1.3 eV under those with Y in place of Lu, against 0.2 to 0.3 in HSE06."], "structure": {"cell": {"a": 5.961, "b": 5.71, "c": 8.135, "beta": 103.2}, "sites": [["Lu", "2a", 0.1502, 0, 0.1864], ["Zr", "2a", 0.3176, 0.9932, 0.7264], ["F", "2a", 0.0317, 0.2875, 0.0157], ["F", "2a", 0.0668, 0.2343, 0.7085], ["F", "2a", 0.1015, 0.7169, 0.711], ["F", "2a", 0.265, -0.0014, 0.4741], ["F", "2a", 0.3647, -0.006, 0.9786], ["F", "2a", 0.4302, 0.2546, 0.2639], ["F", "2a", 0.4267, 0.7329, 0.254]], "relaxed_in": "r²SCAN", "starting_structure": "a calculated one from the Materials Project"}, "values": {"band_gap_eV": 8.38, "gap_type": "indirect, but nearly direct", "valence_top_at": "zone-boundary point k = (0.5, 0, −0.5)", "conduction_bottom_at": "Γ", "least_direct_gap_eV": 8.4, "least_direct_gap_at": "Γ", "band_gap_with_spin_orbit_eV": 8.36, "least_direct_gap_with_spin_orbit_eV": 8.37}, "ground_state": {"method": "r²SCAN", "program": "dft", "energy_above_hull_meV_per_atom": 18, "band_gap_eV": 6.5, "magnetic_order": "none"}, "notes_on_the_results": {"notes": ["The remaining notes are on the crystal's structure and ground state.", "Another structure of this formula, one built by analogy in space group P2_1/c, lies 5 meV per atom below the crystal."], "on_the_method": {"known_error": "In our tests on 19 halides to which it gave over 6 eV, HSE06 was 2 eV narrower than the measured gap on average."}}, "run_times": {"this_property": ["HSE06 single point with band energies, 2 runs (18 atoms): 21 s (18 k-points, bands at 6 k-points) and 24 s (24 k-points, bands at 4 k-points) on 16 vCPUs (Intel Xeon).", "r²SCAN+SOC single point with band energies (18 atoms, 24 k-points, with a search for the band edges over many further k-points): 40 s on 16 vCPUs (Intel Xeon Platinum 8175M).", "HSE06+SOC single point with band energies (18 atoms, 18 k-points, bands at 3 k-points): 2.4 min on 32 vCPUs (Intel Xeon).", "Together these used 1.7 vCPU-hours."]}}